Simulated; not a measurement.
{"film": "amorphous In–Ga oxide (In:Ga = 1:5)", "defect": "one H in an oxygen vacancy", "method": "Plane-wave PAW DFT in VASP 6.6.1, with the potentials In_d, Ga_d_GW, Zn, O and H, at 450 eV, in a periodic amorphous cell of about 72 metal atoms, made self-consistent at the one k-point (¼, ¼, ¼). Each run begins with a rough one in PBEsol, which in a charged cell gives a BRMIX warning, as it starts from neutral atoms. Every run is a single point at a structure that r²SCAN relaxed in our DFT code, in a cell that a learned potential had quenched. A defect's structure is a minimum from a search about one site. It needn't be the lowest there, nor its charge the stable one. The cell has one defect for about 100 O, and a uniform background cancels any charge. Its O are matched to the perfect film's by the least movement, which also names any vacant site, and a distance from the defect is from the nearest of that site and its H. r²SCAN and LAK are meta-GGAs, and HSE06 is a screened hybrid. A hyperfine coupling, as ESR or ENDOR sees it, is between the cell's one unpaired electron and a nucleus, with the atoms at rest, scalar relativity and no spin–orbit coupling. It has an isotropic (Fermi contact) part and a dipolar one, and its principal values include both. The core's polarisation is included for O, and left out for the metals. The nuclear g-factors are 5.586 for ¹H, −0.758 for ¹⁷O, 1.231 for ¹¹⁵In, 1.344 for ⁶⁹Ga and 0.350 for ⁶⁷Zn, from PySCF's table. An atom's spin is that within its own sphere, so the atoms' spins add up to less than one, and H's small sphere holds only about 37% of a neutral H atom's. The spread is the share of the atoms over which the spin lies, by the participation ratio of their spins' sizes. The pattern's standard deviation is that in field of all the ESR lines together, resolved splittings included, from the couplings of all the cell's In, Ga and H, taken as those isotopes, over all directions, at a g of 2 and in a much greater field. It isn't one line's width, and where one nucleus gives most of it, ESR may see separate lines. In, Ga and Zn count as bonded to O within 2.65, 2.35 and 2.5 Å, and to H within 2.45, 2.2 and 2.25, and H to O within 1.3.", "film's_making": "The film is modelled by 8 cubic, periodic and stoichiometric cells of 180 atoms, with no surface and no hydrogen of their own. A learned potential cooled each from a melt, at 10 K/ps from 1,900 to 700 K, at no pressure. r²SCAN relaxed the cells to zero pressure, though a cube keeps a shear stress of about 1 GPa, and aged them: it put a vacancy (neutral, and +2) or a proton at each O, or a hydride beside each metal atom, relaxed, undid that and relaxed again, and kept any form that was over 0.04 eV lower with no O–O or metal–metal bond. A wider search can still find lower ones. A sputtered or ALD film isn't made so, and its structure may differ.", "known_errors": "Such a form is almost never the stable one, and many sites have none. Of about 2,100, 99% lay over the mean of the two neighbouring charges in HSE06, and a neutral H atom by 1.7 to 3.2 eV. In eight small radicals in r²SCAN, each element's largest principal values were on average within 3% of those of PySCF with all electrons. In another, whose spin lies in a p orbital of O, r²SCAN's isotropic part there was 50% too large, and HSE06's 4%. At a Zn with spin in its d shell, the core's term that is left out can exceed the isotropic coupling. In six defects' cells in r²SCAN, four k-points moved the largest isotropic coupling by at most 3%, though in three the gap closed, so a larger cell, which wasn't tried, might not hold the electron so. LAK's and HSE06's values are at r²SCAN's structure, and would differ at their own. No second code has repeated a film.", "lab_check": "Against the largest principal values at ten nuclei, of interstitial Zn in ZnSe, H in CaF₂, muonium in MgO and the radicals ZnH, GaO and InO, HSE06's median miss was 5%, with eight within 30%, which passes our bars of 15% and three quarters. r²SCAN's was 5%, and LAK's 6%. But the only Ga and In among them, in GaO and InO, were 46 and 68% too small in HSE06, 30 and 44% in r²SCAN, and 10 and 12% in LAK. We found no measured coupling of a vacancy, or in a film.", "series": "Hyperfine couplings: single H atoms in oxygen vacancies in amorphous In–Ga oxide (In:Ga = 1:5)", "cell": {"name": "cell 2, site 125", "atoms_with_no_defect": "In12 Ga60 O108", "side_Å": 12.98, "film's_density_g/cm³": 5.5}, "charge": "0", "hydrogen_is": "H on metal", "metals_about_the_vacant_site_in_the_perfect_film": "Ga3", "atoms_within_4_Å_of_the_defect_or_described_below,_by_their_numbers_in_this_cell,_xyz_in_Å": "the vacant site: 0.14 -0.19 -0.27; H 179: 0.00 0.00 0.00; Ga 35: -1.10 -0.93 0.83; Ga 48: 1.19 1.09 0.57; Ga 57: 1.58 -1.17 -1.56; O 117: 2.12 0.54 -1.13; O 125: -0.01 -1.39 -2.52; O 112: -2.24 -1.21 -0.66; O 126: -0.22 1.92 1.86; O 132: 1.76 -2.34 -0.18; O 96: -0.62 -0.63 2.64; O 104: 2.31 0.17 1.69; O 162: -0.81 -2.69 1.29; O 109: 1.43 2.84 0.17; Ga 64: -1.57 -2.37 -2.05; Ga 51: -0.64 1.03 3.45; O 101: -0.26 1.32 -3.60; Ga 55: -0.22 3.65 1.16; In 10: 3.29 -1.79 1.31; Ga 40: -0.27 -0.48 -4.11; O 100: 2.84 -1.68 -2.80; In 1: -3.83 0.18 1.41; In 0: 6.01 -0.35 -0.15; O 134: -3.19 -1.49 2.55", "about_this_form": ["This form is a minimum in r²SCAN, but not in HSE06. Relaxing it in HSE06 in our DFT code led to another structure, with a move of 0.7 Å and a formation energy about 0.2 eV lower. All values here, HSE06's included, are at r²SCAN's structure."], "electrons": "one more than O²⁻, OH⁻, H⁻ and H₂ need", "spin's_spread": {"r²SCAN": 0.031, "LAK": 0.03, "HSE06": 0.027}, "atom_with_the_most_spin_in_its_sphere": {"r²SCAN": "In 1", "LAK": "In 1", "HSE06": "In 1"}, "nuclei,_which_are_any_H_and_the_atoms_with_the_most_spin_or_contact_density": [{"nucleus": "¹H of atom 179", "neighbours_(and_how_many_O_each_metal_has)": "Ga at 1.66 Å (3 O), Ga at 1.71 Å (4 O); nearest O at 2.46 and 2.63 Å", "spin_in_s,_p_and_d": {"r²SCAN": "0.003 0.000 0.000", "LAK": "0.003 0.000 0.000", "HSE06": "0.002 0.000 0.000"}, "isotropic_coupling_MHz": {"r²SCAN": 11.8, "LAK": 11.8, "HSE06": 9.5}, "principal_values_MHz": {"r²SCAN": [9.6, 10.1, 15.6], "LAK": [9.7, 10.2, 15.7], "HSE06": [7.2, 7.7, 13.5]}}, {"nucleus": "¹¹⁵In of atom 1", "neighbours": "O at 2.09, 2.12, 2.17 and 2.44 Å; nearest metal Ga at 2.96 Å", "from_the_defect_Å": 4.09, "in_the_perfect_film": "O at 2.09, 2.10, 2.11, 2.17, 2.25 and 2.39 Å; nearest metal Ga at 2.92 Å", "moved_from_there_Å": 0.96, "spin_in_s,_p_and_d": {"r²SCAN": "0.169 0.083 0.007", "LAK": "0.177 0.089 0.004", "HSE06": "0.196 0.082 0.010"}, "isotropic_coupling_MHz": {"r²SCAN": 5469, "LAK": 5562, "HSE06": 5657}, "principal_values_MHz": {"r²SCAN": [5380, 5387, 5639], "LAK": [5467, 5473, 5746], "HSE06": [5566, 5569, 5836]}}, {"nucleus": "¹⁷O of atom 134", "neighbours_(and_how_many_O_each_metal_has)": "Ga at 1.89 Å (5 O), Ga at 2.00 Å (6 O), In at 2.12 Å (4 O), Ga at 2.25 Å (6 O)", "from_the_defect_Å": 4.35, "in_the_perfect_film": "Ga at 1.93 Å (6 O), Ga at 1.97 Å (6 O), Ga at 2.06 Å (6 O), In at 2.11 Å (6 O)", "moved_from_there_Å": 0.19, "spin_in_s,_p_and_d": {"r²SCAN": "0.010 0.093 0.000", "LAK": "0.010 0.093 0.000", "HSE06": "0.010 0.093 0.000"}, "isotropic_coupling_MHz": {"r²SCAN": -85, "LAK": -88, "HSE06": -87}, "principal_values_MHz": {"r²SCAN": [-67, -67, -122], "LAK": [-71, -71, -123], "HSE06": [-68, -69, -125]}}, {"nucleus": "¹⁷O of atom 112", "neighbours_(and_how_many_O_each_metal_has)": "Ga at 1.89 Å (3 O), Ga at 1.93 Å (5 O), Ga at 1.94 Å (4 O)", "from_the_defect_Å": 2.62, "in_the_perfect_film": "Ga at 1.84 Å (4 O), Ga at 1.89 Å (4 O), In at 2.10 Å (6 O)", "moved_from_there_Å": 1.14, "spin_in_s,_p_and_d": {"r²SCAN": "0.010 0.046 0.000", "LAK": "0.010 0.050 0.000", "HSE06": "0.010 0.043 0.000"}, "isotropic_coupling_MHz": {"r²SCAN": -92, "LAK": -95, "HSE06": -92}, "principal_values_MHz": {"r²SCAN": [-82, -83, -110], "LAK": [-86, -86, -114], "HSE06": [-82, -83, -110]}}, {"nucleus": "⁶⁹Ga of atom 35", "neighbours": "O at 1.85, 1.89 and 1.90 Å; H at 1.66 Å; nearest metal Ga at 2.75 Å", "from_the_defect_Å": 1.66, "in_the_perfect_film": "O at 1.80, 1.84, 1.86 and 1.87 Å; nearest metal Ga at 2.76 Å", "moved_from_there_Å": 0.14, "spin_in_s,_p_and_d": {"r²SCAN": "0.012 0.017 0.009", "LAK": "0.010 0.016 0.009", "HSE06": "0.011 0.018 0.009"}, "isotropic_coupling_MHz": {"r²SCAN": 224, "LAK": 197, "HSE06": 206}, "principal_values_MHz": {"r²SCAN": [207, 210, 255], "LAK": [180, 181, 231], "HSE06": [190, 192, 236]}}, {"nucleus": "⁶⁹Ga of atom 64", "neighbours": "O at 1.89, 1.91, 1.93, 1.93 and 2.01 Å; nearest metal Ga at 2.87 Å", "from_the_defect_Å": 3.29, "in_the_perfect_film": "O at 1.85, 1.85, 1.85 and 1.85 Å; nearest metal Ga at 2.82 Å", "moved_from_there_Å": 0.31, "spin_in_s,_p_and_d": {"r²SCAN": "0.007 0.006 0.001", "LAK": "0.007 0.006 0.001", "HSE06": "0.006 0.006 0.001"}, "isotropic_coupling_MHz": {"r²SCAN": 136, "LAK": 130, "HSE06": 117}, "principal_values_MHz": {"r²SCAN": [131, 132, 145], "LAK": [125, 126, 140], "HSE06": [112, 113, 125]}}, {"nucleus": "¹¹⁵In of atom 0", "neighbours": "O at 2.00, 2.04, 2.23, 2.28, 2.45 and 2.47 Å; nearest metal Ga at 3.30 Å", "from_the_defect_Å": 5.88, "in_the_perfect_film": "O at 2.00, 2.02, 2.13, 2.22, 2.55 and 2.57 Å; nearest metal Ga at 3.17 Å", "moved_from_there_Å": 0.35, "spin_in_s,_p_and_d": {"r²SCAN": "0.003 0.001 0.000", "LAK": "0.002 0.000 0.000", "HSE06": "0.003 0.001 0.000"}, "isotropic_coupling_MHz": {"r²SCAN": 88.8, "LAK": 66.0, "HSE06": 76.7}, "principal_values_MHz": {"r²SCAN": [87.5, 87.9, 90.9], "LAK": [64.7, 65.0, 68.1], "HSE06": [75.4, 75.8, 79.1]}}], "ESR_pattern's_standard_deviation_mT": {"whole": {"r²SCAN": 561.5, "LAK": 571.0, "HSE06": 580.7}, "without_the_nucleus_that_adds_most": {"r²SCAN": 14.7, "LAK": 12.2, "HSE06": 12.8}}, "run_times": ["r²SCAN single point with spin, and hyperfine couplings, in VASP (180 atoms): 1,995 s on 16 vCPUs (AMD EPYC).", "LAK single point with spin, and hyperfine couplings, in VASP (180 atoms): 3,221 s on 16 vCPUs (AMD EPYC).", "HSE06 single point with spin, and hyperfine couplings, in VASP (180 atoms): 3,573 s on 32 vCPUs (Intel Xeon)."]}